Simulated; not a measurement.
{"formula": "BeP2O6", "space_group": "C222_1", "property": "relaxed structure and formation energy", "method": {"name": "r²SCAN", "program": "dft", "known_error": "On oxides and halides in our tests, it missed measured formation enthalpies by 0.07 eV per atom and volumes by 1% on average. Its competing phases and elements may have used any of our builds. Put on one zero, their energies agreed within 0.13 meV per atom in nine of ten, but about one magnetic run in fifty ended in another state."}, "notes": ["The hull is built from a list of measured and predicted phases of these elements, in the same method. Most of those were relaxed by a learned potential and then loosely by DFT, which in a few left the potential's cell as it was.", "A label such as P1 counts that element's sites, in the structure's order.", "The formation energy is relative to hcp Be, black P (measured enthalpies usually start from red P or else from white P, which lies higher) and O₂ molecules.", "A real form can lie above another if it is made at high pressure or temperature. DFT can also misrank two forms, as r²SCAN puts rutile above anatase, and hcp Co above bcc.", "The gap in r²SCAN is typically 20 to 30% too narrow, by our tests."], "caution": "Some of these results are doubtful; see the notes after them.", "structure": {"cell": {"a": 10.16, "b": 9.907, "c": 9.063}, "sites": [["Be", "8c", 0.0948, 0.2391, 0.0432], ["P", "4a", 0.9123, 0, 0], ["P", "4b", 0, 0.4446, 0.25], ["P", "8c", 0.2332, 0.3778, 0.7899], ["O", "8c", 0.015, 0.1295, 0.5085], ["O", "8c", 0.0242, 0.3713, 0.1098], ["O", "8c", 0.1173, 0.4559, 0.7112], ["O", "8c", 0.1834, 0.2829, 0.9034], ["O", "8c", 0.1867, 0.0002, 0.3632], ["O", "8c", 0.1856, 0.1795, 0.1706]], "relaxed_in": "r²SCAN", "before_relaxation": {"source": "a measured one from the Crystallography Open Database", "space_group": "C222_1", "cell": {"a": 9.968, "b": 10.08, "c": 8.692}, "sites": [["Be", "8c", 0.0968, 0.2272, 0.0202], ["P", "4a", 0.9095, 0, 0], ["P", "4b", 0, 0.4307, 0.25], ["P", "8c", 0.2274, 0.3819, 0.7731], ["O", "8c", 0.0164, 0.1256, 0.5231], ["O", "8c", 0.0313, 0.3589, 0.1064], ["O", "8c", 0.1155, 0.4709, 0.6997], ["O", "8c", 0.1775, 0.2824, 0.8783], ["O", "8c", 0.1916, 0.0064, 0.365], ["O", "8c", 0.1935, 0.166, 0.1398]]}}, "values": {"formation_energy_eV_per_atom": -2.492, "energy_above_hull_meV_per_atom": 11, "cohesive_energy_eV_per_atom": 5.56, "band_gap_eV": 6.72, "gap_is_direct": false, "least_direct_gap_eV": 6.92, "density_g_per_cm3": 2.43, "volume_Å3_per_atom": 12.67, "magnetic_order": "none", "dimensions_of_bonding": 3, "is_polar": false, "nearest_neighbours_Å": {"P–O": 1.47, "Be–O": 1.59}, "neighbours": {"Be": "4 O (1 at 1.59, 2 at 1.61 and 1 at 1.63 Å) [BeO₄ tetrahedron]", "P1, P2 and P3": "4 O at 1.47 to 1.60 Å", "O1, O2, O4 and O6": "1 P at 1.47 to 1.48 Å and 1 Be at 1.59 to 1.63 Å", "O3 and O5": "2 P at 1.58 to 1.60 Å (130 to 140° apart)"}, "lowest_mixture_of_other_formulas": [{"formula": "Be2P2O7", "space_group": "Pbcm", "share_of_atoms": 0.611, "formation_energy_eV_per_atom": -2.584, "structure_is_from": "the Materials Project"}, {"formula": "P2O5", "space_group": "Pnma", "share_of_atoms": 0.389, "formation_energy_eV_per_atom": -2.118, "structure_is_from": "the Materials Project"}], "energy_above_that_mixture_meV_per_atom": -89}, "measured": ["Measured at an unlisted temperature: a = 9.968 Å, b = 10.080 Å and c = 8.692 Å (Zeitschrift für Kristallographie 154, 115, 1981; COD 8103591). The relaxed volume is 4.5% larger. In the measured cell, the relaxed fractional coordinates put the farthest atom 0.31 Å from its measured place.", "Measured: volume 12.13 Å³/atom (diffraction)."], "notes_on_the_results": {"notes": ["DFT reaches this structure both by itself and after a learned potential has taken the relaxation's first steps. Its relaxation looked for no distortion of lower symmetry, except any that an order of spins or orbitals brings. A separate calculation of its harmonic phonons, in the same method, gave an imaginary mode. That may mean that the crystal would distort at 0 K. These values are for the structure as given.", "Through its 4 O, Be shares corners with 4 P. Through its 4 O, each P shares corners with 2 Be and 2 P (P–O–P 130 to 140°).", "The crystal lies 11 meV per atom above another structure of this formula, a measured one (COD 1007017) in space group P2_1/c. That structure has a formation energy of −2.503 eV per atom and 11.6 Å³ per atom, and is listed with 36 atoms in its primitive cell. On its own mesh of k-points, that structure's gap is 7.0 eV in r²SCAN.", "The relaxed crystal is itself among the listed phases, one from the Materials Project, and the Materials Project or the COD lists a sample in its space group.", "No moments survive from a start with parallel spins.", "The band gap is indirect, from the zone-boundary point k = (1, 0, 0) to Γ. The least direct gap lies at Γ. Here k is in the reciprocal axes of the conventional cell."]}, "run_times": {"relaxation_and_ground_state": ["The learned potential PET-MAD, first guess at the structure, which DFT may not use (36 atoms): 20 s on 4 vCPUs (AMD EPYC).", "r²SCAN single point, 3 runs (36 atoms): from 15 s to 22 s (both of those: 32 k-points, spin-polarised) on 16 vCPUs (AMD EPYC), summing to 54 s.", "r²SCAN relaxation, 2 runs (36 atoms): 15 s (16 k-points, 7 steps) and 21 s (32 k-points, 6 steps) on 16 vCPUs (AMD EPYC).", "r²SCAN single point with band energies, 2 runs (36 atoms, 32 k-points): 14 s (bands at 8 k-points) and 32 s (bands at 42 k-points) on 16 vCPUs (AMD EPYC).", "Together these used 38 vCPU-minutes."]}}